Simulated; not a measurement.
{"formula": "CsSmGeSe4", "space_group": "P2_12_12_1", "property": "band gap", "method": {"name": "HSE06, without phonons or spin–orbit coupling", "program": "our DFT code", "known_error": "In our tests on six semiconductors with 4f electrons in the core, HSE06's gap was narrower than the measured one, mostly an edge of absorption, by 0.35 eV on average and by up to 0.6."}, "notes": ["Real 4f levels can lie within the gap, and absorb light below it.", "Coordinates of k are in the reciprocal axes of the conventional cell.", "The remaining notes are on the crystal's structure and ground state.", "Sm is calculated as trivalent, with its 4f electrons held in the core, so their moment and levels are left out. Its PAW file is pslibrary's, regenerated with an added f projector that was set by agreement with VASP.", "Sm's empty 4f level may really lie below the conduction band, and narrow the gap."], "structure": {"cell": {"a": 6.713, "b": 7.075, "c": 18.255}, "sites": [["Cs", "4a", -0.0012, 0.0085, 0.0304], ["Sm", "4a", 0.2066, 0.5165, 0.7265], ["Ge", "4a", 0.2113, 0.0186, 0.336], ["Se", "4a", 0.0541, 0.7385, 0.8568], ["Se", "4a", 0.0636, 0.5154, 0.0867], ["Se", "4a", 0.0953, 0.2574, 0.8498], ["Se", "4a", 0.1037, 0.0812, 0.2161]], "relaxed_in": "r²SCAN+rVV10", "starting_structure": "a measured one from the Crystallography Open Database"}, "values": {"band_gap_eV": 2.57, "gap_type": "indirect", "valence_top_at": "Γ", "conduction_bottom_at": "zone-boundary point k = (0.5, 0, 0)", "least_direct_gap_eV": 2.63, "least_direct_gap_at": "Γ"}, "measured": ["Measured: band gap 2.2 eV.", "Measured: band gap 2.2 eV (orthorhombic)."], "ground_state": {"method": "r²SCAN+rVV10", "program": "our DFT code", "energy_above_hull_meV_per_atom": 0, "band_gap_eV": 2.05, "magnetic_order_without_4f_moments": "none"}, "run_times": {"this_property": ["Our DFT code, HSE06 single point with band energies (28 atoms, 12 k-points, bands at 7 k-points): 18 min on 32 vCPUs (Intel Xeon)."]}}